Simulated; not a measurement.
{"material": "amorphous SiO₂/largely crystalline HfO₂ with an oxide layer of 75% Dy and 25% La", "family": "dipole layers between amorphous silica and largely crystalline hafnia", "design": {"dopant": "La", "codopant": "Dy", "share": 75}, "added_cations_1e14_per_cm2": {"Dy": 5.44, "La": 1.81}, "method": "Learned potentials made this structure. NEP89 quenched the two films, and PET-MAD relaxed them, and then, with every mass set to 25 u, melted the middle of the stack at 5000 K, held it at 3200 K for 4.5 ps, cooled it to 1400 K in 9 ps and then to 100 K, and relaxed it. r²SCAN in our DFT code at 500 eV (PAW, Γ point, dipole correction) then relaxed it for up to 12 steps, towards 0.12 eV/Å. Atoms tagged 0 stayed where the potentials put them, and those tagged 2 moved as one body. The undoped stacks' and crystalline oxides' values were calculated beforehand in our DFT code, with the same PAW files. A threshold shift is the vacuum step of a blank, which is the same stack with a layer of HfO₂, less this stack's. The learned potential is poor for open 4f shells, so it melted Y in place of Dy, and only the DFT relaxation tells the two apart. There Dy is trivalent, with its 4f electrons held in the core, so their levels are left out of the gap.", "check_against_measurements": "This method missed its check: for six elements, differences between mean shifts were 0.32 V off, where 0.25 was allowed and predicting no change gives 0.44. That supports a large change's direction, and not its size. The other quantities are unchecked. Measured with Dy alone, in other stacks: about −0.25 V from a 1 nm cap, of which an unknown share reached the interface (Van Elshocht et al., Journal of Vacuum Science and Technology B 27, 209, 2009).", "limits": "There is no silicon channel, gate metal or fixed charge, and the layer was put at the interface by hand. The potentials have no explicit long-range electrostatics. PET-MAD's energies favour large dipoles more than r²SCAN's do, so it probably exaggerates differences between layers. The slab's free faces can set its gap. The melt's height is fixed by an assumed volume for each oxide, which the added thickness mostly repeats.", "note": "This is one small glass. Its step scatters from glass to glass by 0.6 to 1.2 V, depending on the layer, so only the mean of many is a prediction. A state's shares are as our DFT code divides it among the atoms, and another division would give other shares.", "caution": "Some of these results are doubtful; see the notes after them.", "zero_of_the_shifts": "The blank only adds HfO₂ to HfO₂, which should shift nothing, yet its vacuum step lies 0.26 ± 0.05 V from that of the stack with no layer, for an unknown cause. So the zero of these shifts is unsure by about that much, and those from the blank were mostly more negative than the measured ones.", "threshold_shift_of_all_cells_V": {"mean": -0.403, "standard_error": 0.076, "cells": 128, "mean_from_the_stack_with_no_layer": -0.138}, "r2SCAN": {"vacuum_step_hafnia_less_silica_eV": 0.201, "slab_gap_eV": 3.67, "highest_filled_state_shares": {"O": 0.96, "Si": 0.0, "Hf": 0.04, "Dy": 0.0, "La": 0.0}, "lowest_empty_state_shares": {"O": 0.62, "Si": 0.14, "Hf": 0.03, "Dy": 0.18, "La": 0.03}, "threshold_shift_V": -2.042, "largest_force_left_eV_per_angstrom": 0.273, "dopants": {"Dy": {"effective_coordination_number": 4.81, "oxygen_bond_angstrom": 2.252, "share_of_its_oxygens_on_Si": 0.36, "share_of_its_oxygens_on_Hf": 0.68}, "La": {"effective_coordination_number": 4.95, "oxygen_bond_angstrom": 2.454, "share_of_its_oxygens_on_Si": 0.09, "share_of_its_oxygens_on_Hf": 0.82}}, "Si_O_Si_bridges": 43, "oxygens_on_one_Si": 10, "O_O_bonds": 0}, "structure_from_the_learned_potentials": {"cell_angstrom": [10.5, 10.5, 30.0], "elements": "O Si O Si O O Si Si O Si O Si O O O O Si O O O O Si Si O O O Si O O O O O Si O O O O Si O O O O Si O O Si Si Si O O O Si O O Si O O O O O O Si Si O O O O O Si Si Si Si O Hf O O Hf O O O Hf Hf O O O Hf O Hf O Hf O O Hf O O O O Hf O O O O O Hf Hf O O Hf Hf O O Hf Hf O Hf O O Hf O O O O O O O O Hf O Hf O Hf O O O O O O Hf O O O Hf Hf Hf O Dy La O O O Dy O O Dy Dy O Dy La O O O O Dy O", "tags": "00111000011111000101011110011001010101110110101111110011011000000000001111222222211212111121222212111111212122222222212111122221112212121111211111111111111111111111", "positions_angstrom": [[10.264, 2.8, 5.751], [2.263, 7.018, 7.295], [0.441, 6.251, 13.299], [6.042, 3.702, 12.103], [3.458, 7.157, 11.45], [3.798, 2.827, 8.54], [10.419, 5.594, 7.79], [8.931, 3.667, 6.259], [3.517, 6.931, 6.292], [2.598, 5.418, 17.488], [4.709, 1.066, 10.409], [4.316, 2.568, 10.039], [6.65, 5.187, 12.502], [5.117, 8.998, 10.858], [2.628, 7.058, 8.875], [5.298, 7.05, 8.116], [6.586, 6.3, 8.708], [1.81, 0.026, 18.159], [7.691, 7.498, 8.773], [8.709, 6.469, 10.882], [1.378, 5.684, 7.112], [1.795, 0.154, 12.595], [4.055, 8.578, 11.998], [9.09, 2.476, 10.236], [0.654, 0.127, 11.373], [4.754, 1.205, 6.598], [3.985, 2.627, 6.936], [7.132, 0.056, 11.022], [2.412, 1.606, 13.069], [5.816, 10.239, 8.569], [1.142, 0.468, 6.381], [4.453, 8.418, 13.543], [9.658, 3.0, 8.821], [2.979, 9.789, 11.961], [2.437, 2.69, 6.387], [4.683, 3.324, 13.048], [10.167, 6.987, 8.567], [7.162, 6.424, 11.506], [5.572, 3.491, 10.573], [7.429, 2.86, 12.389], [7.506, 3.908, 5.473], [1.205, 8.14, 10.756], [5.777, 10.336, 10.209], [3.308, 9.922, 7.691], [10.005, 4.054, 12.116], [5.055, 7.336, 6.528], [0.526, 9.485, 10.227], [9.048, 7.472, 9.631], [6.245, 6.012, 10.244], [5.935, 8.296, 19.5], [9.435, 8.969, 10.216], [0.823, 5.049, 12.351], [1.452, 8.335, 6.787], [1.031, 9.946, 8.787], [2.214, 6.914, 10.448], [3.059, 2.991, 10.957], [5.306, 8.948, 6.305], [1.44, 5.564, 10.901], [1.149, 6.21, 17.68], [5.923, 6.235, 5.663], [10.247, 4.506, 8.973], [1.723, 9.815, 7.366], [6.281, 4.722, 6.234], [6.855, 5.044, 7.724], [4.933, 3.802, 6.306], [8.547, 2.899, 7.642], [9.44, 5.187, 6.569], [0.447, 2.175, 8.236], [0.943, 2.064, 6.666], [4.836, 10.209, 7.263], [3.044, 3.02, 12.563], [9.069, 2.753, 11.836], [0.405, 8.274, 18.854], [9.475, 9.533, 19.452], [0.654, 6.399, 24.464], [0.649, 8.84, 24.525], [9.403, 2.452, 24.102], [2.4, 6.448, 22.505], [4.149, 6.398, 24.462], [2.401, 1.2, 22.521], [2.4, 7.694, 24.094], [2.21, 3.641, 20.429], [6.113, 5.702, 19.421], [9.4, 9.173, 22.712], [3.989, 4.803, 20.881], [5.903, 2.452, 24.103], [5.72, 0.828, 18.534], [6.044, 10.152, 20.043], [5.385, 6.14, 15.274], [2.2, 8.391, 17.778], [5.897, 6.452, 22.504], [7.658, 4.01, 15.138], [0.653, 5.035, 22.987], [2.401, 3.918, 22.706], [7.652, 8.841, 24.527], [0.651, 3.597, 24.521], [9.369, 1.003, 18.811], [9.4, 7.696, 24.095], [8.814, 7.563, 19.99], [6.102, 9.232, 15.804], [7.716, 7.086, 16.633], [8.873, 7.944, 14.404], [5.907, 3.62, 17.639], [7.403, 7.018, 18.644], [4.151, 10.287, 23.003], [0.517, 10.36, 20.817], [9.404, 6.448, 22.508], [9.223, 1.884, 20.562], [7.652, 10.288, 23.005], [5.902, 3.923, 22.708], [7.652, 1.155, 24.48], [2.401, 2.45, 24.103], [0.651, 10.287, 23.004], [9.405, 3.918, 22.703], [7.654, 5.035, 22.984], [0.654, 1.153, 24.48], [4.149, 8.839, 24.523], [8.184, 2.014, 14.598], [4.152, 1.153, 24.478], [3.026, 4.727, 16.129], [3.307, 2.043, 19.981], [4.288, 10.282, 20.927], [2.597, 4.273, 18.625], [5.902, 9.177, 22.715], [7.654, 3.597, 24.518], [5.902, 1.204, 22.521], [5.9, 7.695, 24.094], [2.927, 8.644, 19.63], [8.259, 9.056, 16.026], [0.824, 5.279, 20.764], [4.151, 5.034, 22.986], [2.4, 9.173, 22.712], [7.665, 3.001, 20.036], [9.402, 1.199, 22.522], [3.843, 9.38, 16.892], [7.649, 6.4, 24.458], [9.4, 1.57, 12.859], [2.416, 0.174, 20.076], [0.471, 2.693, 20.391], [7.917, 10.419, 20.811], [4.15, 3.596, 24.519], [4.482, 7.91, 15.447], [10.4, 6.332, 19.372], [5.156, 0.459, 16.643], [1.15, 10.012, 13.918], [4.336, 6.914, 20.122], [1.158, 0.871, 16.107], [8.023, 9.201, 18.093], [9.607, 2.081, 15.934], [2.048, 4.171, 13.043], [0.613, 7.952, 14.619], [8.885, 5.405, 18.51], [3.747, 1.7, 16.034], [4.895, 3.717, 15.761], [8.284, 9.583, 12.544], [8.117, 10.47, 14.491], [7.452, 6.138, 14.657], [8.171, 3.301, 17.596], [7.079, 7.677, 12.466], [3.589, 6.679, 17.979], [10.354, 9.358, 16.267], [2.444, 7.705, 15.723], [5.485, 3.541, 19.722], [6.526, 1.694, 15.722]]}, "structure_after_r2SCAN": {"cell_angstrom": [10.5, 10.5, 30.0], "elements": "O Si O Si O O Si Si O Si O Si O O O O Si O O O O Si Si O O O Si O O O O O Si O O O O Si O O O O Si O O Si Si Si O O O Si O O Si O O O O O O Si Si O O O O O Si Si Si Si O Hf O O Hf O O O Hf Hf O O O Hf O Hf O Hf O O Hf O O O O Hf O O O O O Hf Hf O O Hf Hf O O Hf Hf O Hf O O Hf O O O O O O O O Hf O Hf O Hf O O O O O O Hf O O O Hf Hf Hf O Dy La O O O Dy O O Dy Dy O Dy La O O O O Dy O", "tags": "00111000011111000101011110011001010101110110101111110011011000000000001111222222211212111121222212111111212122222222212111122221112212121111211111111111111111111111", "positions_angstrom": [[10.264, 2.8, 5.751], [2.263, 7.018, 7.295], [0.331, 6.143, 13.298], [6.073, 3.706, 12.065], [3.471, 7.123, 11.454], [3.798, 2.827, 8.54], [10.419, 5.594, 7.79], [8.931, 3.667, 6.259], [3.517, 6.931, 6.292], [2.728, 5.711, 17.245], [4.68, 1.046, 10.405], [4.33, 2.559, 10.034], [6.687, 5.181, 12.469], [5.112, 8.956, 10.781], [2.628, 7.058, 8.875], [5.298, 7.05, 8.116], [6.586, 6.3, 8.708], [1.82, 0.274, 17.993], [7.691, 7.498, 8.773], [8.724, 6.409, 10.834], [1.378, 5.684, 7.112], [1.862, 0.154, 12.548], [4.126, 8.53, 11.987], [9.059, 2.425, 10.189], [0.762, 0.165, 11.301], [4.754, 1.205, 6.598], [3.985, 2.627, 6.936], [7.108, 0.058, 11.035], [2.508, 1.592, 13.033], [5.816, 10.239, 8.569], [1.142, 0.468, 6.381], [4.646, 8.365, 13.479], [9.658, 3.0, 8.821], [3.04, 9.734, 12.004], [2.437, 2.69, 6.387], [4.72, 3.358, 13.002], [10.167, 6.987, 8.567], [7.187, 6.417, 11.481], [5.613, 3.461, 10.534], [7.459, 2.866, 12.34], [7.506, 3.908, 5.473], [1.222, 8.132, 10.776], [5.768, 10.327, 10.21], [3.308, 9.922, 7.691], [10.051, 3.939, 12.056], [5.055, 7.336, 6.528], [0.546, 9.475, 10.227], [9.051, 7.468, 9.633], [6.241, 6.006, 10.236], [6.051, 8.368, 19.373], [9.457, 8.958, 10.229], [0.809, 4.991, 12.338], [1.452, 8.335, 6.787], [1.031, 9.946, 8.787], [2.222, 6.895, 10.456], [3.087, 3.026, 10.945], [5.306, 8.948, 6.305], [1.441, 5.552, 10.908], [1.28, 6.494, 17.495], [5.923, 6.235, 5.663], [10.247, 4.506, 8.973], [1.723, 9.815, 7.366], [6.281, 4.722, 6.234], [6.855, 5.044, 7.724], [4.933, 3.802, 6.306], [8.547, 2.899, 7.642], [9.44, 5.187, 6.569], [0.447, 2.175, 8.236], [0.943, 2.064, 6.666], [4.836, 10.209, 7.263], [3.093, 3.038, 12.55], [9.066, 2.679, 11.784], [0.586, 8.446, 18.904], [9.605, 9.686, 19.417], [0.828, 6.632, 24.297], [0.822, 9.074, 24.358], [9.577, 2.686, 23.936], [2.573, 6.681, 22.338], [4.323, 6.631, 24.295], [2.574, 1.434, 22.354], [2.573, 7.927, 23.927], [2.405, 3.881, 20.279], [6.218, 5.807, 19.18], [9.574, 9.406, 22.545], [4.196, 4.974, 20.753], [6.076, 2.686, 23.936], [5.77, 0.786, 18.323], [6.169, 10.223, 19.892], [5.533, 6.163, 15.206], [2.116, 8.653, 17.48], [6.071, 6.685, 22.338], [7.757, 4.075, 15.06], [0.827, 5.269, 22.82], [2.574, 4.152, 22.539], [7.825, 9.074, 24.36], [0.825, 3.831, 24.355], [9.464, 1.131, 18.687], [9.574, 7.93, 23.929], [8.942, 7.677, 19.885], [6.142, 9.24, 15.887], [7.903, 7.168, 16.519], [8.96, 8.078, 14.271], [6.089, 3.624, 17.564], [7.553, 7.128, 18.536], [4.324, 10.521, 22.836], [0.667, 10.632, 20.649], [9.577, 6.682, 22.341], [9.46, 2.076, 20.403], [7.826, 10.522, 22.839], [6.076, 4.157, 22.541], [7.826, 1.389, 24.313], [2.575, 2.684, 23.936], [0.824, 10.521, 22.837], [9.578, 4.152, 22.537], [7.828, 5.268, 22.818], [0.828, 1.387, 24.313], [4.323, 9.072, 24.357], [8.235, 2.072, 14.541], [4.326, 1.386, 24.312], [3.102, 4.774, 16.021], [3.445, 2.271, 19.713], [4.422, 10.483, 20.749], [2.813, 4.815, 18.598], [6.076, 9.41, 22.549], [7.828, 3.831, 24.351], [6.075, 1.438, 22.354], [6.074, 7.928, 23.927], [3.106, 8.904, 19.244], [8.452, 9.108, 16.003], [0.99, 5.477, 20.635], [4.324, 5.268, 22.82], [2.574, 9.407, 22.546], [7.872, 3.18, 19.922], [9.576, 1.433, 22.355], [3.606, 9.71, 16.365], [7.823, 6.634, 24.291], [9.364, 1.462, 12.772], [2.576, 0.371, 19.86], [0.652, 2.947, 20.083], [8.036, 10.571, 20.667], [4.324, 3.829, 24.352], [4.554, 7.922, 15.426], [10.552, 6.512, 19.259], [5.188, 0.542, 16.447], [1.137, 10.066, 13.839], [4.379, 7.008, 19.749], [1.513, 1.128, 15.923], [8.184, 9.296, 18.016], [9.704, 2.155, 15.816], [2.043, 4.138, 13.041], [0.702, 7.964, 14.468], [9.067, 5.546, 18.375], [3.773, 1.902, 15.917], [5.072, 3.836, 15.707], [8.312, 9.637, 12.598], [8.141, 10.525, 14.55], [7.571, 6.215, 14.573], [8.381, 3.441, 17.513], [7.156, 7.68, 12.418], [3.79, 6.985, 17.545], [10.611, 9.197, 16.267], [2.53, 7.665, 15.477], [5.695, 3.68, 19.667], [6.44, 1.802, 15.426]]}, "notes_on_the_results": {"known_limit": "Where our DFT code holds a lanthanide's 4f shell in the core, it uses pslibrary's PAW files with an added f projector. That projector was set by agreement with VASP, so a repeat in VASP isn't wholly independent. "}, "run_times": ["melt and quench of 2 cells with the learned potential PET-MAD, 64 runs (164 atoms): 2,496 to 7,906 s each on 4 vCPUs (AMD EPYC, Intel Xeon).", "r²SCAN relaxation in our DFT code, 128 runs (164 atoms): 144 to 1,318 s each on 16 vCPUs (AMD EPYC, Intel Xeon).", "HSE06 single point in our DFT code, 4 runs (164 atoms): 440 to 667 s each on 16 vCPUs (AMD EPYC)."]}